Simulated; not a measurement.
{"formula": "MgRh3Sn2", "space_group": "Cmmm", "property": "plasma frequency and Fermi velocity", "method": {"name": "r²SCAN", "program": "The DFT code and BoltzTraP2 26.3.1", "known_error": "In our tests on 28 metals, its plasma frequencies missed the measured ones by 13% in the median and were mostly too high, most of all in the magnets Fe and FeSn, at 1.7 and 2.6 times the measured."}, "notes": ["BoltzTraP2 interpolated the bands from 336 irreducible k-points. The sums over the Fermi surface are at 300 K, without spin–orbit coupling. The plasma frequency is Drude's, unscreened. All electrons are taken to have one mean free path λ, which isn't calculated. Correlations that make electrons heavier are left out."], "structure": {"cell": {"a": 4.301, "b": 12.975, "c": 3.454}, "sites": [["Mg", "2a", 0, 0, 0], ["Rh", "2c", 0.5, 0, 0.5], ["Rh", "4j", 0, 0.1722, 0.5], ["Sn", "4i", 0, 0.3403, 0]], "relaxed_in": "r²SCAN", "starting_structure": "a calculated one from the Alexandria database"}, "values": {"plasma_frequency_eV": 4.75, "rms_fermi_velocity_1e5_m_per_s": 6.85, "resistivity_times_mean_free_path_1e-16_ohm_m2": 16.1, "lowest_plasma_frequency_eV": 3.5, "highest_plasma_frequency_eV": 6.32, "resistivity_times_mean_free_path_along_best_axis_1e-16_ohm_m2": 9.42, "resistivity_times_mean_free_path_along_worst_axis_1e-16_ohm_m2": 29.4}, "ground_state": {"method": "r²SCAN", "program": "dft", "energy_above_hull_meV_per_atom": 68, "magnetic_order": "none"}, "notes_on_the_results": {"notes": ["The plasma frequency is 6.32 eV along c, 3.93 along a and 3.50 along b, with a root mean square of 4.75. On their own k-mesh, these sums have 0.30 states per eV and atom at the Fermi level.", "The resistivity times λ is 9.42 × 10⁻¹⁶ Ω m² along c, 21.9 along a and 29.4 along b, with a harmonic mean of 16.1."]}, "run_times": {"this_property": ["r²SCAN single point with band energies, 2 runs (6 atoms, 432 k-points): 16 s (bands at 136 k-points) and 20 s (bands at 320 k-points) on 4 vCPUs (AMD EPYC).", "r²SCAN single point with band energies (6 atoms, 432 k-points, bands at 336 k-points): 8 s on 16 vCPUs (AMD EPYC).", "BoltzTraP2, band interpolation and Boltzmann transport, 2 runs (6 atoms, 5 bands): 17 s (336 irreducible k-points) and 18 s (136 irreducible k-points) on 4 vCPUs (Intel Xeon).", "Together these used 6.9 vCPU-minutes."]}}